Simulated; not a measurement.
{"formula": "Sr2In2O5", "space_group": "C2/m", "property": "point defect", "of": {"defect": "O vacancy", "site": ["O", "2a", 0, 0, 0]}, "method": {"name": "DD-RSH-CAM supercell at one k-point, with the atoms held where r²SCAN left them after a search in PBEsol, and corrected for its size", "program": "VASP 6.6.1, with our DFT code for the band gap and the permittivities, and pydefect 0.10.1 for the correction", "known_error": "Seven anion vacancies' levels were 0.2 eV from measured ones on average."}, "notes": ["In our tests on nine oxides of Zn, Cd or main-group metals, DD-RSH-CAM's gap was always wider than the measured one, by 0.7 eV on average. So this gap may be too wide, and levels may lie nearer one edge or both than is given.", "The remaining notes are on the crystal's structure and ground state.", "The gap of an oxide of Zn, Cd, In or tetravalent Sn in r²SCAN is often half the real one."], "caution": "Some of these results are doubtful; see the notes after them.", "values": {"host_band_gap_eV": 4.17, "stable_charges": null, "transition_levels": [{"charges": "+2/0", "above_valence_band_eV": null, "below_conduction_band_eV": null}]}, "structure": {"cell": {"a": 11.621, "b": 4.124, "c": 6.694, "beta": 123.84}, "sites": [["Sr", "4i", 0.3756, 0, 0.7252], ["In", "4i", 0.1117, 0, 0.8079], ["O", "2a", 0, 0, 0], ["O", "4i", 0.122, 0, 0.4998], ["O", "4i", 0.3497, 0, 0.0836]], "relaxed_in": "r²SCAN", "starting_structure": "a calculated one from the Alexandria database"}, "ground_state": {"method": "r²SCAN", "program": "our DFT code", "energy_above_hull_meV_per_atom": 87, "magnetic_order": "none"}, "notes_on_the_results": {"notes": ["Charges from +2 to 0 were calculated, in a supercell of 72 atoms whose images lie 10.6 Å apart. There, at one mean-value k-point, away from Γ, VASP relaxed seven defect structures with PBEsol, and then, with r²SCAN, the best at each charge that the defect held. A relaxation stops, often at its first step in the second functional, once it is predicted to gain under 4 meV more in the first or 8 meV in the second, and that gain is counted. One that runs out of steps may have up to 50 meV left. The size correction (after Kumagai and Oba) uses a static permittivity of 10.8 to 18.6 by axis. Of three sites it is on the one that is lowest at a charge of +2, by 0.86 and 0.97 eV in PBEsol. Its other charges were started only there, and on another site its levels may differ.", "VASP then ran DD-RSH-CAM on two of the defect's structures and on the perfect cell, with the atoms held. Those are the states that were stable in r²SCAN or might become so, and the hybrid hasn't tested any other charge. The valence-band top is the perfect cell's highest level, moved by r²SCAN's step from its k-point to the true top, and the gap of 4.2 eV is DD-RSH-CAM's by our DFT code. DD-RSH-CAM's share of exact exchange falls from 100% at short range to 25% at long range, which is the inverse of the crystal's electronic permittivity, and is half way between at 0.3 Å.", "As the Fermi level rises through the gap, the defect's charge seems to go from +2 to 0. (+2/0) isn't settled: at a charge of +1, the search for a trapped electron found only one that has at most a quarter of its orbital on any one atom, and whose depth this method can't give. Such a carrier can still be a small polaron that one atom shares with its neighbours. By r²SCAN or r²SCAN+rVV10, with the self-interaction taken out, most that we examined had over two thirds of their orbital on seven atoms. Whatever that state's energy, the charges +2 and 0 cross 3.66 eV above the valence-band top and 0.51 eV below the conduction-band bottom. The charge of 0 may not be stable at all, since the state at a charge of +1 may lie lower. No negative state was found to be stable in the gap.", "Counting from the valence-band top, the study from r²SCAN's energies, in HSE06's gap of 3.0 eV, has (+2/0) unsettled at 2.80 eV. Not all of that study's levels are settled.", "At a charge of +2, its 2 nearest In (at first 2.28 Å away) move about 0.2 Å outwards, and its 4 nearest Sr (at first 2.60 Å away) move about 0.15 Å outwards. At a charge of 0, its 2 nearest In (at first 2.28 Å away) move by under 0.05 Å on average, and its 4 nearest Sr (at first 2.60 Å away) move about 0.1 Å outwards.", "No run was made at a negative charge, since the search stops where PBEsol shows no level of the defect's own for more electrons, so such a state isn't ruled out.", "The remaining notes are on the crystal's structure and ground state.", "Another structure of this formula, a measured one (COD 2002271) in space group Ima2, lies 41 meV per atom below the crystal."]}, "run_times": {"this_property": ["Our DFT code, r²SCAN DFPT permittivity and Born charges with their ground state (9 atoms, 120 k-points, further k-points of its own for the field's response): 19 s on 16 vCPUs (AMD EPYC).", "Our DFT code, RPA@r²SCAN dielectric matrix at one q-point with its ground state (9 atoms, 4 k-points, 1,196 empty bands, 150 eV screening cutoff): 9 s on 16 vCPUs (AMD EPYC).", "Our DFT code, DD-RSH-CAM single point (9 atoms, 72 k-points): 21 s on 16 vCPUs (AMD EPYC).", "Our DFT code, DD-RSH-CAM's screened stand-in single point with band energies (9 atoms, 72 k-points, bands at 3 k-points): 42 s on 16 vCPUs (AMD EPYC).", "Our DFT code, r²SCAN single point (9 atoms, 72 k-points): 4 s on 4 vCPUs (AMD EPYC).", "Our DFT code, HSE06 single point with band energies (9 atoms, 72 k-points, bands at 3 k-points): 80 s on 16 vCPUs (Intel Xeon).", "Our DFT code, r²SCAN single point with band energies (9 atoms, 135 k-points, bands at 4 k-points): 4 s on 4 vCPUs (AMD EPYC).", "Our DFT code, r²SCAN DFPT Γ-point phonons, permittivity and Born charges with their ground state (9 atoms, 120 k-points, further k-points of its own for the field's response): 32 s on 16 vCPUs (AMD EPYC).", "pydefect, finite-size charge corrections, 11 runs: 2 to 6 s each on 4 vCPUs (AMD EPYC), summing to 29 s.", "Its runs, timed or not, include those on the perfect crystal, and the semilocal search for the defect's structures."]}}